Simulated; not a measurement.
{"formula": "HfFeAl5", "space_group": "P4/mmm", "property": "magnetic ground state among collinear orders", "method": {"name": "r²SCAN", "program": "dft", "known_error": "On metals of V to Ni other than oxides and halides in our tests, it told rightly whether a magnet has a net moment or is an antiferromagnet in 82 of 96, made strong magnets' net moments 14% too large on average, and gave moments to 13 of 22 that have no magnetic order. Its competing phases and elements may have used any of our builds. Put on one zero, their energies agreed within 0.13 meV per atom in nine of ten, but about one magnetic run in fifty ended in another state."}, "notes": ["The moments are spins alone, and a site's is that within a sphere whose radius is about 0.4 of its atom's shortest bond.", "The values with spin–orbit coupling rest on a further run, with no atom moved and the spins started along c. All the others leave it out.", "r²SCAN puts the magnetic metals Cr, Fe and Co too low in energy beside many of their compounds, so one that has been made can seem unstable, most of all where that element is among its competing phases.", "Plain r²SCAN's moments in the antiferromagnetic metals that we tested were about right where the measured ones are large, but 1 to 2 μB too high where those are about 2 μB or less. Plain r²SCAN also gives moments, small or large, to many metals that have no magnetic order."], "values": {"magnetic_order": "antiferromagnetic", "kind_of_order_is_decided_in_this_method": true, "net_moment_μB_per_formula_unit": 0.0, "site_moments_μB": {"Fe": [1.27, -1.27]}, "with_spin_orbit": {"sizes_of_spin_moments_μB": {"Fe": 1.28}}, "without_it_on_the_same_k_points": {"sizes_of_spin_moments_μB": {"Fe": 1.28}}}, "structure": {"cell": {"a": 4.095, "c": 6.676}, "sites": [["Hf", "1a", 0, 0, 0], ["Fe", "1b", 0, 0, 0.5], ["Al", "1c", 0.5, 0.5, 0], ["Al", "4i", 0, 0.5, 0.3055]], "relaxed_in": "r²SCAN", "starting_structure": "a calculated one from the Alexandria database"}, "ground_state": {"method": "r²SCAN", "program": "dft", "energy_above_hull_meV_per_atom": 26}, "notes_on_the_results": {"notes": ["Spins are opposed in all of the Fe–Fe pairs at 4.10 Å and in none at 5.79 Å. The spins form alternating (111) layers, 2.7 Å apart.", "This is the lowest state found from six collinear starts. With the two compared states relaxed and with the full k-points, this state lies 35 meV per Fe below the state without moments."]}}